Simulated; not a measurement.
{"film": "ZrSi2", "face": "ZrSi₂(021)", "precursor": "ZrCpCl3", "co_reactants": ["SiHCl3", "H2"], "abbreviations": {"CpH": "cyclopentadiene, C5H6", "Cp": "cyclopentadienyl, C5H5"}, "about": "A calculated cycle of thermal atomic layer deposition (ALD), in growth on one face of the film itself, so it says nothing of nucleation on another material. Its values are calculated, and use a measurement only where they say so. The precursor and the process may never have been tried, and volatility wasn't calculated. * marks an adsorbed species, (g) a gas and (s) a solid. Formulas show which atoms are joined, and no multiple bonds.", "caveat": "In rev-vdW-DF2's tests of this slab with Cl, CO and an adatom, a finer k-mesh than the energies' moved an energy of adsorption by up to 0.02 eV (1.3%), a wider cell (where the site was the same) by 0.03 eV (2.3%), and more held layers by 0.10 eV (7.1%), where the percentages are of those energies' mean size. By rev-vdW-DF2's static energies this ending would take up more Si even at the film's Si-poor limit, so a lone fragment here binds to a face that would probably be partly covered.", "series": ["Thermal ALD on ZrSi₂(021) with SiHCl3 and then H2, in which the metal's precursor changes", "Thermal ALD on ZrSi₂(021) from ZrCpCl3, in which the co-reactant changes", "Thermal ALD from ZrCpCl3 and SiHCl3 and then H2, in which the film or its face changes"], "conditions": "ZrCpCl3 at 10 Pa for 2 s, then SiHCl3 at 100 Pa for 10 s, then H2 at 100 Pa for 10 s, each followed by 5 s in vacuum.", "method": {"slab": "The slab was cut from the crystal at rev-vdW-DF2's lattice (a = 3.698, b = 14.789, c = 3.674 Å), and is 8.9 Å thick, with its lowest 56% of atoms held and Si outermost. In rev-vdW-DF2 it had the lowest surface energy, by only 2.8%, of 36 endings of 9 low-index faces that aren't polar, each in its smallest cell, at chemical potentials midway between those of the film's equilibria with its two neighbouring solids.", "dft": "Plane-wave PAW DFT in our DFT code. Each adsorbed fragment and each step was calculated alone on a slab about 11 to 14 Å wide. Learned potentials proposed poses and paths, and rev-vdW-DF2 gave the structures and the adsorbates' harmonic vibrations. r²SCAN+rVV10, optB88-vdW and RPBE are single points on those. optB88-vdW is close kin to rev-vdW-DF2, so their agreement shows little. RPBE has no dispersion, and can leave a molecule unbound on those structures, which acts as a false barrier to its landing, so its kinetics means little for bulky precursors.", "network": "The steps were listed by rule: the loss of each ligand, the scissions of small fragments, chosen transfers of H and of ligands, and the ways to volatile products. A step outside that list may be faster. A metal complex or silane that any of our cycles doses is taken only in the pose in which it lands, even where a step makes it on the face. Some have a form that is lower by 0.2 to about 2 eV, so such a step can be far too slow. A larger ligand breaks down only by the one or two routes that a rough search with the learned potential PET-MAD found easiest, and takes H in one order. That choice matters: for one Ru precursor, adding other cycles' carbon fragments cut the growth 7 to 600 times, and the precursor's own deposition thousands of times.", "rates": "Harmonic transition-state theory, on the adsorbates' own modes less a saddle's lowest, with those under 50 cm⁻¹ raised to that, and ideal gases with their full entropy. There's no tunnelling, and equivalent paths count once. Diffusion and a molecule's landing in its adsorbed state are assumed to have no barrier. An atom joins or leaves a solid, with no barrier, as a bare adatom. On a flat face a lone one usually lies well above the solid, so the last ligand may leave more easily at a real step or island. A metal atom can also do so with one of the face's O, as at a kink, and in a further run with one halogen. Either can give etching, which may or may not be real. Where DFT's layers of a compound film's own elements, or of Al or Zn, gather into islands, atoms also pass straight between those and the solids, which can speed etching as well as growth, though a step's values are a lone adatom's. Other atoms first have to leave theirs.", "simulation": "Our own mean-field rate equations, with 15 sites a nm² and nothing fitted to measurements, ran from the clean face for up to 100 cycles. Residues can go on building up for thousands, so even a growth that isn't marked as still changing may later fall, or stop. By-products never return, one with a metal, Si or B but no C or H leaves no faster than its vapour pressure in that functional allows (where it isn't also a reactant, and the calculated solids and 100 Pa of O2 can make it up; RPBE's is often many powers of ten above the others', and can give false etching), and the face keeps its structure. In a cycle, residues stay on top and block the face, and a solid that their chemical potentials favour is only noted. The precursor was also run by itself, on the steps that all its cycles on this face share, and once more with its metal's carbides, nitrides, oxides and phosphides free to grow and one atomic layer of the film within reach. Any carbon of its own can also become graphite, with no barrier, in a third such run, and in no other. In those three its own O, and its N except on a nitride, are crowded as its other fragments are. No other solid has a surface of its own, so the model can miss the growth of an oxide that ends a real window. The cycles ended sooner only where they repeated exactly, or were very slow to integrate. Any others are marked as still changing if their deposit varied by over 5% plus 0.005 atoms a nm² in the last 30, unless they swing. A swing's mean can depend on the time steps. The metal and each calculated compound of the film's two elements can grow, with no barrier to nucleation or to mixing, though a bare metal atom reaches a compound only through its pure solid, and one atomic layer of the earlier film can react in each cycle, or in the whole of a reactant's run by itself. Many windows rest on that depth. Si or B that nothing takes up stays adsorbed, so its dose limits itself by assumption. Bare foreign adatoms that are under 1e-20 a site name no solid, unless the face also holds islands of them, or bare carbon chains.", "crowding": "A fragment's binding weakens as in DFT's layers of it, or of one with the same two or more atoms other than H, and steeply beyond the densest, which a small cell can make too sharp for a large ligand. Any other, and NH3, is raised by the layer's spreading pressure times its van der Waals footprint, and if it's volatile by at most its binding. Any attraction in DFT's layers is left out, unless single atoms gather into islands. A gas with a calculated vapour pressure counts as volatile above 1e-4 Pa, a sharp switch that can itself start or stop the growth. Only this cycle's own layers lend their curves, so another cycle on this face may crowd the same fragment differently. A molecule that may lie on top of the layer takes almost no room, so one that evaporates slowly can pile up past a layer. A metal complex's saddle is raised as its reactants are, and any other by the mean of its two sides. There are no hydrogen bonds between unlike species, so NH3 and H2O are hindered too much. In 5678 of our rev-vdW-DF2 calculations of a fragment or a saddle in a layer of another, made after this rule was chosen, the mean rise was 0.52 eV, and 0.80 eV by this rule, whose mean error was 0.50 eV (77% of the rises' mean size). 40% of those layers were of O, CO, Cl or F, and 75% on pure metals. A full layer can jam, since a step's products need their whole size in it, which can give a false lack of growth. Growth can be very sensitive to those sizes: making one residue 7% smaller cut one cycle's a hundredfold, and giving fragments that differ only in H their own sizes, in place of one, moved some onsets by over 200 K, in several functionals alike. The model also assumes that H crowds only H, that bare metal atoms crowd only each other, that a co-reactant's own O, N, halogen, Si, B, Al or Zn species crowd only each other (but for O beside a halide or oxide precursor), and that all the rest crowd each other. In DFT's layers those groups do crowd each other. The assumption stands in for a real layer's defects and for reactions on top of it, so the groups' amounts can add up to more than a real face holds. One further run has a single group. Where a layer was calculated in two cells, and its lone fragment binds more strongly in the wider one than in the narrower, that gain is left out, as is any smaller repulsion."}, "checks_against_measurements": ["This model missed our pass mark against published processes (70% of each outcome right, and temperatures within 50 K, better than guessing their median and 75% in order). So did an earlier version, whose cases guided its changes. It ran at its own doses, on flat faces, and is fitted to no case, but wasn't built blind to any. Growth counted, self-limited or not, at any temperature that the paper tried, unless one foreign solid stayed favoured. The figures are rev-vdW-DF2's. Its new cases are too few for a pass. Of 6 processes that grew the metal, it grew it in 3, but all of those are just old cases with one more dose. In 6 that grew an oxide or a nitride, it grew no metal, but nothing else either. For 7 precursors, its temperatures of decomposition were a mean 219 K from the published ones (42% of the absolute temperature; +162 K with its sign), or 120 K (23%; +40 K) if their carbon can become graphite, against 85 K for guessing their median. Many of the published ones are only upper bounds, and one is disputed. On the old cases, which are no test of the changes, it grew the metal in 19 of the 24 that did (RPBE in 4, and rev-vdW-DF2 in 2 if every adsorbate crowds every other), and wrongly in 3 of the 11 that didn't. It was off by 78 K (16%; +58 K) in 18 lowest reported temperatures of growth, against 47 K for guessing, and by 267 K (50%; +255 K) in 8 of decomposition, or 126 K (24%; +37 K) with graphite, against 86 K. Temperatures outside 50 to 650 °C count as those ends, and without graphite 9 of the 15 precursors didn't decompose below 650 °C. Most of the processes that grew the metal burn the ligands of Ru, Rh or Ir, and none confirms the model's growth from a chloride, or of a silicide or an aluminide.", "The model also missed our pass mark on published processes for Co, Cu, Ni, Pt, W and four nitrides, with no silicide or aluminide among them. They were listed beforehand, but the model was then changed after runs on closely related cycles, and a few weren't calculated. In rev-vdW-DF2 it grew the metal in 13 of 15 that did (7 if every adsorbate crowds every other, and 4 in RPBE), though two of those were only a Cu precursor's own decomposition. The count stayed at 13 until more of nitrogen's steps were added, which made it 14, but that came after these results had been seen, so the gain is no test. It grew the metal in just 2 of 12 more that had been set aside as poorer tests. It grew a conducting nitride in 2 of 10 that did, and only from 450 °C. Of 28 that gave an oxide, another nitride or nothing, it wrongly grew the conductor in 11 (4 with that crowding), and nothing in 14. With O₂ or O₃ as the only co-reactant, all 12 processes of Co, Cu, Ni and W really gave oxides, but it gave the metal in 7. It was off by a mean 122 K (23% of the absolute temperature; +89 K with its sign) in 11 lowest reported temperatures of growth, most of all on the nitrides, against 79 K for guessing their median. In 11 temperatures of decomposition, many only bounds and none on Cu or Ni, it was off by 264 K (51%; +264 K), or 135 K (26%; +84 K) with graphite, against 66 K. Those figures count as 650 °C the 2 that didn't grow below that, and the 7 that didn't decompose (1 with graphite).", "Against the tabulated enthalpies of 26 whole reactions of 12 precursors (halides, carbonyls and RuO₄), for each molecule of precursor, the mean absolute error was 1.57 eV (47% of the mean size) in rev-vdW-DF2, 1.59 (47%) in r²SCAN+rVV10, 1.94 (57%) in optB88-vdW and 1.76 (52%) in RPBE. Every one was too far uphill in every method, so the methods' spread doesn't show this error. VASP repeated three of them in all but RPBE, and was a further 0.05 to 0.36 eV uphill (2% to 13% of the error). In rev-vdW-DF2, 93 differences between them of over 0.3 eV (5.1 on average) were 15% off, and 95% had the right sign. So rev-vdW-DF2 missed our pass mark (0.5 eV and 15%). For 3 that burn two precursors' ligands, the mean absolute error was 5.53 eV (8.9% of the mean size) in rev-vdW-DF2, 4.46 (7.1%) in r²SCAN+rVV10, 5.67 (9.1%) in optB88-vdW and 4.88 (7.8%) in RPBE. So rev-vdW-DF2 missed our pass mark (the same).", "Against 15 barriers of small molecules on Ru, Rh, Ir and NiAl, derived from measurements (three are those of functionals that match molecular beams, one of them RPBE), the mean absolute error was 0.41 eV (46% of the mean size) in rev-vdW-DF2, 0.50 (55%) in r²SCAN+rVV10, 0.35 (39%) in optB88-vdW and 0.16 (18%) in RPBE. On average rev-vdW-DF2 put the 7 from the gas 0.56 eV (77%) too low, the 5 splittings on the surface 0.29 eV (31%) too low and the 3 recombinations 0.28 eV (22%) too high. In rev-vdW-DF2, 29 differences between them of over 0.2 eV (0.87 on average) were 58% off, and 86% had the right sign. So rev-vdW-DF2 missed our pass mark (0.2 eV and 25%, with differences under 50% off and 85% right in sign). RPBE met it. Trends between faces are barely tested. No measured case had a halogen, a precursor or a large ligand, or was on Mo or a silicide.", "Against 9 binding energies of H, O and small molecules on Ru, Rh and Ir, derived from measurements, the mean absolute error was 0.33 eV (29% of the mean size) in rev-vdW-DF2, 0.49 (43%) in r²SCAN+rVV10, 0.33 (29%) in optB88-vdW and 0.29 (25%) in RPBE. In rev-vdW-DF2, all of them were too strong. RPBE's error is mostly that of NH₃ and two alkanes, which it binds too weakly or not at all. In rev-vdW-DF2, 7 differences between them of over 0.2 eV (0.61 on average) were 25% off, and 100% had the right sign. So rev-vdW-DF2 missed our pass mark (0.2 eV and 25%, with differences under 50% off and 85% right in sign). Trends between faces are barely tested. No measured case had a halogen, a precursor or a large ligand, or was on Mo or a compound."], "this_network": {"fragments": 81, "steps": {"with a saddle": 111, "with no saddle on their lowest proposed path": 1, "with an estimated top": 2, "dropped, since a fragment of theirs falls apart by itself": 1}, "layers": 14}, "how_steps_are_given": "Each functional's list is the reaction energy and the barrier (electronic, in eV), and log10 of the rate constant per second at 200, 300 and 400 °C. All are for the bare face, and count from reactants that lie apart, so crowding changes them. A rate is the constant times each reactant's coverage, and a landing's is for one site at its dose's pressure. The bonds and the prefactor are rev-vdW-DF2's, and the prefactor goes with the electronic barrier at 300 °C. The lists of fastest steps rank only scissions, chosen transfers and desorption, and not additions or most other reverse steps, which may be faster.", "cycle": {"simulation": "rev-vdW-DF2's at 400 °C", "outcome": "etching, with solid C favoured; a dose converts or removes nearly all of the main solid within reach, so the amounts may depend on that assumed depth", "route": "A closed route for one unit of film, which doesn't run at any useful rate. It's pieced together from the commonest steps in any of that simulation's cycles, with a preference for taking up a co-reactant and for ordinary by-products.", "net": {"reaction": "ZrCpCl3(g) + 11/2 SiHCl3(g) + 5/2 H2(g) → ZrSi2(s) + 7/2 SiCl4(g) + 5/2 C2H4(g) + 11/2 HCl(g)", "electronic energy, and free energy at 200, 300 and 400 °C with each gas at 1 bar, in eV": {"rev-vdW-DF2": [5.31, 4.04, 3.73, 3.43], "r²SCAN+rVV10": [5.68, 4.41, 4.1, 3.8], "optB88-vdW": [5.85, 4.58, 4.27, 3.97], "RPBE": [5.1, 3.83, 3.52, 3.22]}, "agreement": "The functionals agree on the sign at 300 °C, where they differ by up to 0.75 eV, or 19% of its mean size."}, "doses": [{"dose": "ZrCpCl3", "sum": "ZrSi2(s) + ZrCpCl3(g) → 2 ZrSi(s) + 5/3 CCC* + 5/2 H2(g) + 3 Cl*", "steps": [{"step": "ZrCpCl3(g) → ZrCpCl3*", "rev-vdW-DF2": [-1.55, 0.0, 3.7, 3.7, 3.6], "r²SCAN+rVV10": [-1.54, 0.0, 3.7, 3.7, 3.6], "optB88-vdW": [-1.6, 0.0, 3.7, 3.7, 3.6], "RPBE": [0.1, 0.1, -3.5, -3.0, -2.7]}, {"step": "ZrCpCl3* → ZrCpCl2* + Cl*", "rev-vdW-DF2": [-1.04, 0.13, 11.3, 11.6, 11.8], "r²SCAN+rVV10": [-1.14, 0.12, 11.5, 11.7, 11.9], "optB88-vdW": [-0.93, 0.16, 11.0, 11.3, 11.6], "RPBE": [-0.81, 0.16, 11.0, 11.3, 11.5], "bonds_at_the_saddle": "Zr–Cl 2.92 Å", "log10_prefactor": 12.8}, {"step": "ZrCpCl2* → ZrCpCl* + Cl*", "rev-vdW-DF2": [0.08, 0.78, 4.5, 6.0, 7.0], "r²SCAN+rVV10": [0.02, 0.9, 3.3, 4.9, 6.1], "optB88-vdW": [0.16, 0.81, 4.2, 5.7, 6.8], "RPBE": [0.0, 0.8, 4.4, 5.8, 6.9], "bonds_at_the_saddle": "Zr–Cl 3.54 Å", "log10_prefactor": 12.8}, {"step": "ZrCpCl* → ZrCl* + (Cp)*", "note": "Its top is the highest of several saddles.", "rev-vdW-DF2": [1.06, 1.75, -4.3, -1.1, 1.1], "r²SCAN+rVV10": [1.1, 1.87, -5.6, -2.2, 0.2], "optB88-vdW": [1.05, 1.71, -3.9, -0.8, 1.4], "RPBE": [1.04, 1.67, -3.5, -0.4, 1.7], "bonds_at_the_saddle": "Zr–C 2.59 Å", "log10_prefactor": 14.3}, {"step": "(Cp)* → cyclo[CCHCHCHCH]* + H*", "rev-vdW-DF2": [-0.56, 1.07, 3.6, 5.3, 6.5], "r²SCAN+rVV10": [-0.57, 1.17, 2.5, 4.4, 5.7], "optB88-vdW": [-0.52, 1.09, 3.3, 5.1, 6.3], "RPBE": [-0.41, 0.96, 4.7, 6.2, 7.3], "bonds_at_the_saddle": "C–H 1.67 Å", "log10_prefactor": 14.7}, {"step": "cyclo[CCHCHCHCH]* → cyclo[CCCHCHCH]* + H*", "times": "1/3", "rev-vdW-DF2": [-0.29, 0.83, 6.5, 7.7, 8.6], "r²SCAN+rVV10": [-0.38, 0.84, 6.4, 7.7, 8.5], "optB88-vdW": [-0.27, 0.92, 5.5, 6.9, 7.9], "RPBE": [-0.27, 0.87, 6.1, 7.4, 8.3], "bonds_at_the_saddle": "C–H 1.52 Å", "log10_prefactor": 15.0}, {"step": "cyclo[CCHCHCHCH]* → CHCHCHCHC*", "times": "2/3", "rev-vdW-DF2": [0.36, 0.97, 4.4, 6.0, 7.2], "r²SCAN+rVV10": [0.25, 1.01, 4.0, 5.7, 6.9], "optB88-vdW": [0.32, 0.98, 4.3, 6.0, 7.1], "RPBE": [0.28, 1.07, 3.3, 5.1, 6.5], "bonds_at_the_saddle": "C–C 2.09 Å", "log10_prefactor": 14.6}, {"step": "cyclo[CCCHCHCH]* → CCHCHCHC*", "times": "1/3", "rev-vdW-DF2": [0.86, 1.14, 1.3, 3.4, 4.8], "r²SCAN+rVV10": [0.83, 1.23, 0.3, 2.5, 4.1], "optB88-vdW": [0.78, 1.07, 2.0, 3.9, 5.3], "RPBE": [0.76, 1.13, 1.4, 3.4, 4.9], "bonds_at_the_saddle": "C–C 2.31 Å", "log10_prefactor": 13.4}, {"step": "CHCHCHCHC* → CHCHC* + C2H2*", "times": "2/3", "rev-vdW-DF2": [-0.56, 0.67, 5.6, 6.8, 7.6], "r²SCAN+rVV10": [-0.6, 0.74, 4.9, 6.1, 7.0], "optB88-vdW": [-0.51, 0.76, 4.7, 6.0, 6.9], "RPBE": [-0.32, 1.0, 2.1, 3.9, 5.1], "bonds_at_the_saddle": "C–C 1.97 Å", "log10_prefactor": 12.7}, {"step": "CCHCHCHC* → CHCHCHC* + C*", "times": "1/3", "rev-vdW-DF2": [-0.61, 0.88, 3.6, 5.2, 6.3], "r²SCAN+rVV10": [-0.61, 0.93, 3.0, 4.6, 5.8], "optB88-vdW": [-0.53, 0.89, 3.5, 5.1, 6.2], "RPBE": [-0.19, 0.98, 2.5, 4.2, 5.5], "bonds_at_the_saddle": "C–C 2.18 Å", "log10_prefactor": 12.9}, {"step": "CHCHCHC* → CHCHC* + CH*", "times": "1/3", "rev-vdW-DF2": [-0.64, 1.27, 0.2, 2.5, 4.1], "r²SCAN+rVV10": [-0.81, 1.3, -0.1, 2.3, 3.9], "optB88-vdW": [-0.67, 1.23, 0.6, 2.8, 4.4], "RPBE": [-0.7, 1.26, 0.4, 2.6, 4.2], "bonds_at_the_saddle": "C–C 2.25 Å", "log10_prefactor": 13.6}, {"step": "CHCHC* → CHCC* + H*", "rev-vdW-DF2": [0.22, 1.46, -0.6, 1.8, 3.6], "r²SCAN+rVV10": [0.15, 1.52, -1.3, 1.2, 3.1], "optB88-vdW": [0.23, 1.52, -1.3, 1.3, 3.1], "RPBE": [0.3, 1.57, -1.9, 0.8, 2.7], "bonds_at_the_saddle": "C–H 1.38 Å", "log10_prefactor": 14.6}, {"step": "CHCC* → CCC* + H*", "rev-vdW-DF2": [0.41, 1.41, -0.7, 1.7, 3.4], "r²SCAN+rVV10": [0.39, 1.49, -1.5, 1.1, 2.9], "optB88-vdW": [0.4, 1.45, -1.1, 1.4, 3.2], "RPBE": [0.48, 1.47, -1.3, 1.2, 3.0], "bonds_at_the_saddle": "C–H 1.51 Å", "log10_prefactor": 14.1}, {"step": "C2H2* → CHC* + H*", "times": "2/3", "rev-vdW-DF2": [0.2, 0.86, 5.6, 6.9, 7.9], "r²SCAN+rVV10": [0.22, 1.01, 4.0, 5.6, 6.8], "optB88-vdW": [0.19, 0.92, 4.9, 6.4, 7.4], "RPBE": [0.35, 0.99, 4.2, 5.8, 6.9], "bonds_at_the_saddle": "C–H 1.53 Å", "log10_prefactor": 14.5}, {"step": "ZrCl* → Zr* + Cl*", "rev-vdW-DF2": [0.65, 1.32, -1.9, 0.5, 2.3], "r²SCAN+rVV10": [0.66, 1.5, -3.7, -1.0, 1.0], "optB88-vdW": [0.72, 1.37, -2.4, 0.1, 1.9], "RPBE": [0.89, 1.64, -5.3, -2.2, -0.1], "bonds_at_the_saddle": "Zr–Cl 3.28 Å", "log10_prefactor": 12.2}, {"step": "CHC* → C2* + H*", "times": "2/3", "rev-vdW-DF2": [-0.05, 1.24, 1.3, 3.4, 4.9], "r²SCAN+rVV10": [-0.19, 1.27, 1.0, 3.1, 4.7], "optB88-vdW": [-0.07, 1.27, 1.1, 3.2, 4.7], "RPBE": [0.05, 1.32, 0.4, 2.7, 4.3], "bonds_at_the_saddle": "C–H 1.63 Å", "log10_prefactor": 14.3}, {"step": "CH* → C* + H*", "times": "1/3", "rev-vdW-DF2": [0.1, 1.62, -3.0, -0.1, 1.9], "r²SCAN+rVV10": [0.07, 1.73, -4.1, -1.1, 1.0], "optB88-vdW": [0.06, 1.6, -2.8, 0.0, 2.0], "RPBE": [0.19, 1.65, -3.4, -0.5, 1.6], "bonds_at_the_saddle": "C–H 1.68 Å", "log10_prefactor": 14.1}, {"step": "C2* + C* → CCC*", "times": "2/3", "rev-vdW-DF2": [0.04, 1.43, -2.0, 0.6, 2.4], "r²SCAN+rVV10": [0.2, 1.71, -5.0, -1.9, 0.3], "optB88-vdW": [0.09, 1.43, -2.1, 0.5, 2.4], "RPBE": [-0.04, 1.44, -2.2, 0.5, 2.3], "bonds_at_the_saddle": "C–C 1.91 Å", "log10_prefactor": 13.1}, {"step": "2 H* → H2*", "times": "5/2", "rev-vdW-DF2": [0.97, 1.3, 0.1, 2.5, 4.1], "r²SCAN+rVV10": [1.15, 1.46, -1.6, 1.0, 2.9], "optB88-vdW": [0.96, 1.33, -0.2, 2.1, 3.8], "RPBE": [0.93, 1.29, 0.2, 2.5, 4.1], "bonds_at_the_saddle": "H–H 1.20 Å", "log10_prefactor": 13.8}, {"step": "H2* → H2(g)", "times": "5/2", "rev-vdW-DF2": [0.14, 0.14, 13.0, 13.1, 13.1], "r²SCAN+rVV10": [0.17, 0.17, 13.0, 13.1, 13.1], "optB88-vdW": [0.11, 0.11, 13.0, 13.1, 13.1], "RPBE": [-0.06, 0.0, 13.0, 13.1, 13.1], "log10_prefactor": 14.3}, {"step": "Zr* → Zr(s)", "reaction_energy_eV": {"rev-vdW-DF2": 0.42, "r²SCAN+rVV10": 0.54, "optB88-vdW": 0.37, "RPBE": 0.44}}, {"step": "ZrSi2(s) → ZrSi(s) + Si*", "reaction_energy_eV": {"rev-vdW-DF2": -0.1, "r²SCAN+rVV10": -0.19, "optB88-vdW": -0.13, "RPBE": -0.17}}, {"step": "Zr(s) + Si* → ZrSi(s)", "reaction_energy_eV": {"rev-vdW-DF2": -1.66, "r²SCAN+rVV10": -1.79, "optB88-vdW": -1.59, "RPBE": -1.61}}]}, {"dose": "SiHCl3", "sum": "2 ZrSi(s) + 11/2 SiHCl3(g) + 3 Cl* → 2 ZrSi2(s) + 7/2 SiCl4(g) + 11/2 HCl(g)", "steps": [{"step": "SiHCl3(g) → SiHCl3*", "times": "11/2", "rev-vdW-DF2": [-0.39, 0.0, 4.8, 4.8, 4.7], "r²SCAN+rVV10": [-0.39, 0.0, 4.8, 4.8, 4.8], "optB88-vdW": [-0.47, 0.0, 4.8, 4.8, 4.8], "RPBE": [0.29, 0.29, -1.7, -1.0, -0.4]}, {"step": "SiHCl3* → SiCl3* + H*", "times": "11/2", "rev-vdW-DF2": [-1.28, 0.14, 10.7, 10.9, 11.1], "r²SCAN+rVV10": [-1.43, 0.2, 10.1, 10.4, 10.6], "optB88-vdW": [-1.21, 0.2, 10.0, 10.4, 10.6], "RPBE": [-0.96, 0.38, 8.1, 8.8, 9.3], "bonds_at_the_saddle": "Si–H 1.60 Å", "log10_prefactor": 12.2}, {"step": "SiCl3* → SiCl2* + Cl*", "times": "2", "rev-vdW-DF2": [-0.67, 0.3, 9.2, 9.7, 10.1], "r²SCAN+rVV10": [-0.72, 0.5, 7.1, 8.0, 8.6], "optB88-vdW": [-0.58, 0.37, 8.4, 9.1, 9.6], "RPBE": [-0.63, 0.5, 7.1, 8.0, 8.6], "bonds_at_the_saddle": "Cl–Si 2.75 Å", "log10_prefactor": 12.4}, {"step": "SiCl2* → SiCl* + Cl*", "times": "2", "rev-vdW-DF2": [-0.87, 0.21, 10.0, 10.4, 10.7], "r²SCAN+rVV10": [-0.89, 0.34, 8.7, 9.3, 9.8], "optB88-vdW": [-0.77, 0.26, 9.5, 10.0, 10.3], "RPBE": [-0.78, 0.3, 9.1, 9.6, 10.0], "bonds_at_the_saddle": "Si–Cl 2.30 Å", "log10_prefactor": 12.3}, {"step": "SiCl* → Cl* + Si*", "times": "2", "rev-vdW-DF2": [-0.39, 0.64, 5.8, 7.0, 7.8], "r²SCAN+rVV10": [-0.43, 0.83, 3.8, 5.3, 6.4], "optB88-vdW": [-0.43, 0.59, 6.3, 7.4, 8.2], "RPBE": [-0.15, 0.93, 2.7, 4.4, 5.6], "bonds_at_the_saddle": "Si–Cl 2.58 Å", "log10_prefactor": 12.6}, {"step": "SiCl3* + Cl* → SiCl4*", "times": "7/2", "note": "Its top is the highest of several saddles.", "rev-vdW-DF2": [1.69, 1.98, -8.5, -4.8, -2.2], "r²SCAN+rVV10": [1.77, 2.13, -10.1, -6.1, -3.3], "optB88-vdW": [1.61, 1.94, -8.0, -4.4, -1.9], "RPBE": [1.07, 1.8, -6.5, -3.2, -0.8], "bonds_at_the_saddle": "Si–Cl 2.12 Å", "log10_prefactor": 12.6}, {"step": "SiCl4* → SiCl4(g)", "times": "7/2", "rev-vdW-DF2": [0.36, 0.36, 12.4, 12.9, 13.1], "r²SCAN+rVV10": [0.38, 0.38, 12.3, 12.8, 13.1], "optB88-vdW": [0.47, 0.47, 11.2, 11.9, 12.4], "RPBE": [-0.21, 0.0, 13.0, 13.1, 13.1], "log10_prefactor": 16.1}, {"step": "ZrSi(s) + Si* → ZrSi2(s)", "times": "2", "reaction_energy_eV": {"rev-vdW-DF2": 0.1, "r²SCAN+rVV10": 0.19, "optB88-vdW": 0.13, "RPBE": 0.17}}, {"step": "Cl* + H* → HCl*", "times": "11/2", "rev-vdW-DF2": [2.0, 2.05, -7.4, -3.5, -0.8], "r²SCAN+rVV10": [2.19, 2.24, -9.5, -5.3, -2.3], "optB88-vdW": [1.99, 2.03, -7.3, -3.4, -0.7], "RPBE": [1.85, 1.85, -5.8, -2.2, 0.3], "bonds_at_the_saddle": "Cl–H 1.30 Å", "log10_prefactor": 14.5}, {"step": "HCl* → HCl(g)", "times": "11/2", "rev-vdW-DF2": [0.23, 0.23, 12.6, 12.9, 13.1], "r²SCAN+rVV10": [0.24, 0.24, 12.5, 12.8, 13.0], "optB88-vdW": [0.25, 0.25, 12.5, 12.8, 13.0], "RPBE": [-0.18, 0.0, 13.0, 13.1, 13.1], "log10_prefactor": 15.0}]}, {"dose": "H2", "sum": "5/3 CCC* + 5 H2(g) → 5/2 C2H4(g)", "steps": [{"step": "CCC* → C2* + C*", "times": "5/3", "rev-vdW-DF2": [-0.04, 1.38, -1.0, 1.5, 3.3], "r²SCAN+rVV10": [-0.2, 1.51, -2.3, 0.4, 2.3], "optB88-vdW": [-0.09, 1.35, -0.6, 1.8, 3.5], "RPBE": [0.04, 1.48, -2.0, 0.7, 2.6], "bonds_at_the_saddle": "C–C 1.91 Å", "log10_prefactor": 13.7}, {"step": "H2(g) → H2*", "times": "5", "rev-vdW-DF2": [-0.14, 0.0, 4.8, 4.7, 4.7], "r²SCAN+rVV10": [-0.17, 0.0, 5.1, 5.0, 4.9], "optB88-vdW": [-0.11, 0.0, 4.4, 4.4, 4.5], "RPBE": [0.06, 0.06, 2.6, 2.9, 3.2]}, {"step": "H2* → 2 H*", "times": "5", "rev-vdW-DF2": [-0.97, 0.32, 10.5, 10.9, 11.2], "r²SCAN+rVV10": [-1.15, 0.31, 10.7, 11.1, 11.3], "optB88-vdW": [-0.96, 0.37, 10.1, 10.5, 10.9], "RPBE": [-0.93, 0.36, 10.1, 10.6, 10.9], "bonds_at_the_saddle": "H–H 1.20 Å", "log10_prefactor": 13.8}, {"step": "C2* + H* → CHC*", "times": "5/3", "rev-vdW-DF2": [0.05, 1.29, -0.3, 2.0, 3.6], "r²SCAN+rVV10": [0.19, 1.46, -2.1, 0.6, 2.4], "optB88-vdW": [0.07, 1.34, -0.8, 1.6, 3.3], "RPBE": [-0.05, 1.27, -0.1, 2.2, 3.8], "bonds_at_the_saddle": "C–H 1.63 Å", "log10_prefactor": 13.4}, {"step": "CHC* + H* → C2H2*", "times": "5/3", "rev-vdW-DF2": [-0.2, 0.66, 6.2, 7.4, 8.2], "r²SCAN+rVV10": [-0.22, 0.8, 4.8, 6.2, 7.2], "optB88-vdW": [-0.19, 0.73, 5.4, 6.7, 7.7], "RPBE": [-0.35, 0.64, 6.4, 7.5, 8.3], "bonds_at_the_saddle": "C–H 1.53 Å", "log10_prefactor": 13.2}, {"step": "C2H2* + H* → CH2CH*", "times": "5/3", "rev-vdW-DF2": [-0.07, 0.8, 5.0, 6.4, 7.4], "r²SCAN+rVV10": [0.02, 0.98, 3.1, 4.9, 6.1], "optB88-vdW": [-0.11, 0.84, 4.6, 6.1, 7.1], "RPBE": [-0.15, 0.86, 4.4, 5.9, 7.0], "bonds_at_the_saddle": "C–H 1.58 Å", "log10_prefactor": 13.5}, {"step": "CH2CH* → CH2* + CH*", "times": "5/3", "rev-vdW-DF2": [-0.15, 0.94, 3.8, 5.4, 6.5], "r²SCAN+rVV10": [-0.27, 1.0, 3.0, 4.8, 6.0], "optB88-vdW": [-0.13, 0.96, 3.5, 5.2, 6.3], "RPBE": [-0.1, 1.06, 2.4, 4.3, 5.6], "bonds_at_the_saddle": "C–C 2.12 Å", "log10_prefactor": 13.6}, {"step": "C* + H* → CH*", "times": "5/3", "rev-vdW-DF2": [-0.1, 1.52, -2.8, 0.0, 2.0], "r²SCAN+rVV10": [-0.07, 1.66, -4.2, -1.2, 1.0], "optB88-vdW": [-0.06, 1.54, -3.0, -0.1, 1.8], "RPBE": [-0.19, 1.47, -2.2, 0.5, 2.4], "bonds_at_the_saddle": "C–H 1.68 Å", "log10_prefactor": 13.4}, {"step": "CH* + H* → CH2*", "times": "10/3", "rev-vdW-DF2": [0.38, 1.14, 1.2, 3.3, 4.8], "r²SCAN+rVV10": [0.44, 1.33, -0.8, 1.6, 3.4], "optB88-vdW": [0.32, 1.15, 1.1, 3.2, 4.7], "RPBE": [0.29, 1.17, 0.9, 3.0, 4.5], "bonds_at_the_saddle": "C–H 1.63 Å", "log10_prefactor": 13.3}, {"step": "2 CH2* → C2H4*", "times": "5/2", "rev-vdW-DF2": [0.09, 0.79, 3.7, 5.2, 6.3], "r²SCAN+rVV10": [0.14, 0.91, 2.4, 4.1, 5.3], "optB88-vdW": [0.16, 0.86, 2.9, 4.5, 5.7], "RPBE": [0.08, 0.9, 2.5, 4.2, 5.4], "bonds_at_the_saddle": "C–C 2.06 Å", "log10_prefactor": 12.1}, {"step": "C2H4* → C2H4(g)", "times": "5/2", "rev-vdW-DF2": [1.25, 1.25, 4.0, 6.3, 7.8], "r²SCAN+rVV10": [1.45, 1.45, 1.9, 4.5, 6.3], "optB88-vdW": [1.18, 1.18, 4.9, 7.0, 8.4], "RPBE": [0.53, 0.53, 11.8, 12.7, 13.1], "log10_prefactor": 17.3}]}]}, "competing_reactions": {"fastest_steps_of_each_reactant_and_ligand": {"ZrCpCl3*": [{"step": "ZrCpCl3* → ZrCpCl2* + Cl*", "values": "as above"}, {"step": "ZrCpCl3* + Si* → ZrCpCl2* + SiCl*", "rev-vdW-DF2": [-0.65, 0.54, 6.5, 7.5, 8.2], "r²SCAN+rVV10": [-0.71, 0.6, 5.9, 7.0, 7.8], "optB88-vdW": [-0.5, 0.64, 5.4, 6.6, 7.5], "RPBE": [-0.66, 0.5, 7.0, 7.9, 8.6], "bonds_at_the_saddle": "Zr–Cl 2.64 Å, Cl–Si 2.46 Å", "log10_prefactor": 12.3}, {"step": "ZrCpCl3* + SiCl3* → ZrCpCl2* + SiCl4*", "note": "Its top isn't a converged saddle, but is held where a learned potential's was. In DFT further bonds parted beyond its top.", "rev-vdW-DF2": [0.65, 5.4, 6.7, 7.5], "r²SCAN+rVV10": [0.63, 0.77, 4.4, 5.8, 6.8], "optB88-vdW": [0.73, 4.9, 6.2, 7.2], "RPBE": [0.25, 1.04, 1.5, 3.5, 4.8], "log10_prefactor": 12.6}, {"step": "ZrCpCl3* → ZrCpCl3(g)", "rev-vdW-DF2": [1.55, 1.55, 2.5, 5.2, 7.1], "r²SCAN+rVV10": [1.54, 1.54, 2.6, 5.3, 7.1], "optB88-vdW": [1.6, 1.6, 2.1, 4.8, 6.7], "RPBE": [-0.1, 0.0, 13.0, 13.1, 13.1], "log10_prefactor": 18.9}], "SiHCl3*": [{"step": "SiHCl3* → SiHCl3(g)", "rev-vdW-DF2": [0.39, 0.39, 12.3, 12.9, 13.1], "r²SCAN+rVV10": [0.39, 0.39, 12.2, 12.8, 13.1], "optB88-vdW": [0.47, 0.47, 11.4, 12.1, 12.6], "RPBE": [-0.29, 0.0, 13.0, 13.1, 13.1], "log10_prefactor": 16.2}, {"step": "SiHCl3* → SiCl3* + H*", "values": "as above"}, {"step": "SiHCl3* → SiHCl2* + Cl*", "rev-vdW-DF2": [-1.59, 0.3, 9.0, 9.5, 9.9], "r²SCAN+rVV10": [-1.7, 0.34, 8.5, 9.1, 9.6], "optB88-vdW": [-1.49, 0.35, 8.4, 9.1, 9.5], "RPBE": [-1.22, 0.54, 6.4, 7.4, 8.1], "bonds_at_the_saddle": "Si–Cl 2.09 Å", "log10_prefactor": 12.1}], "H2*": [{"step": "H2* → H2(g)", "values": "as above"}, {"step": "H2* → 2 H*", "values": "as above"}, {"step": "H2* + Cl* → HCl* + H*", "rev-vdW-DF2": [1.03, 1.34, -0.4, 2.0, 3.7], "r²SCAN+rVV10": [1.04, 1.4, -1.1, 1.4, 3.2], "optB88-vdW": [1.02, 1.33, -0.3, 2.1, 3.8], "RPBE": [0.92, 1.27, 0.3, 2.6, 4.2], "bonds_at_the_saddle": "H–H 0.87 Å, H–Cl 1.77 Å", "log10_prefactor": 13.8}], "(Cp)*": [{"step": "(Cp)* → cyclo[CCHCHCHCH]* + H*", "values": "as above"}]}, "the_precursor_alone": {"about": "One dose and purge of the precursor on the clean face at 400 °C, in rev-vdW-DF2's simulation.", "gases_given_off_less_taken_up_per_nm2": {"H2(g)": 4.6, "ZrCpCl3(g)": -2.6, "ZrCl4(g)": 1.9}, "left_on_each_nm2": {"Si*": 5.1, "CCC*": 2.2, "Zr(cyclo[CCHCHCHCH])*": 0.65, "C2*": 0.55, "CHCC*": 0.34, "Zr(Cp)*": 0.13}, "one_of_its_routes": "ZrCpCl3(g) → 3/4 ZrCl4(g) + 1/4 Zr(cyclo[CCHCHCHCH])* + 3/4 CCC* + 2 H2(g) + 3/4 C2*", "steps": [{"step": "ZrCpCl3(g) → ZrCpCl3*", "values": "as above"}, {"step": "ZrCpCl3* → ZrCpCl2* + Cl*", "values": "as above"}, {"step": "ZrCpCl2* → ZrCpCl* + Cl*", "values": "as above"}, {"step": "ZrCpCl* → Zr(Cp)* + Cl*", "times": "1/4", "rev-vdW-DF2": [-0.16, 5.6, 6.9, 7.8], "r²SCAN+rVV10": [-0.2, 0.7, 5.5, 6.8, 7.7], "optB88-vdW": [-0.13, 0.67, 5.8, 7.0, 7.9], "RPBE": [-0.24, 0.46, 8.0, 8.9, 9.5], "bonds_at_the_saddle": "Zr–Cl 3.35 Å", "log10_prefactor": 12.9}, {"step": "ZrCpCl* → ZrCl* + (Cp)*", "times": "3/4", "values": "as above"}, {"step": "Zr(Cp)* → Zr(cyclo[CCHCHCHCH])* + H*", "times": "1/4", "rev-vdW-DF2": [0.34, 1.77, -5.3, -2.3, -0.1], "r²SCAN+rVV10": [0.32, 1.88, -6.6, -3.3, -1.0], "optB88-vdW": [0.43, 1.83, -6.0, -2.9, -0.6], "RPBE": [0.74, 2.05, -8.4, -4.8, -2.3], "bonds_at_the_saddle": "C–H 2.03 Å", "log10_prefactor": 13.2}, {"step": "(Cp)* → cyclo[CCHCHCHCH]* + H*", "times": "3/4", "values": "as above"}, {"step": "cyclo[CCHCHCHCH]* → CHCHCHCHC*", "times": "3/4", "values": "as above"}, {"step": "CHCHCHCHC* → CHCHC* + C2H2*", "times": "3/4", "values": "as above"}, {"step": "CHCHC* → CHCC* + H*", "times": "3/4", "values": "as above"}, {"step": "CHCC* → CCC* + H*", "times": "3/4", "values": "as above"}, {"step": "C2H2* → CHC* + H*", "times": "3/4", "values": "as above"}, {"step": "ZrCl* + Cl* → ZrCl2*", "times": "3/4", "rev-vdW-DF2": [-0.06, 0.8, 4.3, 5.8, 6.8], "r²SCAN+rVV10": [-0.02, 0.86, 3.7, 5.2, 6.4], "optB88-vdW": [-0.09, 0.76, 4.8, 6.1, 7.2], "RPBE": [-0.01, 0.59, 6.5, 7.6, 8.4], "bonds_at_the_saddle": "Zr–Cl 3.57 Å", "log10_prefactor": 12.8}, {"step": "ZrCl2* + Cl* → ZrCl3*", "times": "3/4", "rev-vdW-DF2": [0.0, 0.9, 3.4, 5.0, 6.2], "r²SCAN+rVV10": [0.05, 1.07, 1.5, 3.5, 4.9], "optB88-vdW": [-0.07, 0.87, 3.6, 5.2, 6.4], "RPBE": [0.04, 0.98, 2.5, 4.3, 5.6], "bonds_at_the_saddle": "Zr–Cl 3.36 Å", "log10_prefactor": 12.9}, {"step": "ZrCl3* + Cl* → ZrCl4*", "times": "3/4", "rev-vdW-DF2": [0.67, 0.88, 3.5, 5.2, 6.3], "r²SCAN+rVV10": [0.8, 0.85, 3.9, 5.5, 6.6], "optB88-vdW": [0.62, 0.77, 4.7, 6.1, 7.1], "RPBE": [0.74, 0.74, 4.6, 6.1, 7.1], "bonds_at_the_saddle": "Zr–Cl 3.19 Å", "log10_prefactor": 12.9}, {"step": "ZrCl4* → ZrCl4(g)", "times": "3/4", "rev-vdW-DF2": [1.64, 1.64, 0.9, 3.8, 5.8], "r²SCAN+rVV10": [1.64, 1.64, 1.0, 3.8, 5.8], "optB88-vdW": [1.61, 1.61, 1.2, 4.0, 6.0], "RPBE": [-0.02, 0.0, 13.0, 13.1, 13.1], "log10_prefactor": 18.2}, {"step": "CHC* → C2* + H*", "times": "3/4", "values": "as above"}, {"step": "2 H* → H2*", "times": "2", "values": "as above"}, {"step": "H2* → H2(g)", "times": "2", "values": "as above"}]}, "by_thermodynamics": {"about": "Each reactant's most favourable overall reaction by itself or with the film, whatever its rate, among the calculated solids and this network's gases, by rev-vdW-DF2's free energy at 300 °C.", "ZrCpCl3": {"reaction": "21/4 ZrSi2(s) + ZrCpCl3(g) → 11/2 ZrSi(s) + 5 SiC(s) + 3/4 ZrCl4(g) + 5/2 H2(g)", "electronic energy, and free energy at 200, 300 and 400 °C with each gas at 1 bar, in eV": {"rev-vdW-DF2": [-2.06, -3.41, -3.58, -3.75], "r²SCAN+rVV10": [-2.78, -4.14, -4.31, -4.47], "optB88-vdW": [-2.51, -3.87, -4.03, -4.2], "RPBE": [-0.85, -2.2, -2.37, -2.54]}, "agreement": "The functionals agree on the sign at 300 °C, where they differ by up to 1.94 eV, or 54% of its mean size."}, "SiHCl3": {"reaction": "3/4 ZrSi2(s) + SiHCl3(g) → 5/2 Si(s) + 3/4 ZrCl4(g) + 1/2 H2(g)", "electronic energy, and free energy at 200, 300 and 400 °C with each gas at 1 bar, in eV": {"rev-vdW-DF2": [-0.47, -0.63, -0.66, -0.7], "r²SCAN+rVV10": [-0.46, -0.63, -0.66, -0.69], "optB88-vdW": [-0.73, -0.9, -0.93, -0.96], "RPBE": [-0.57, -0.73, -0.76, -0.8]}, "agreement": "The functionals agree on the sign at 300 °C, where they differ by up to 0.27 eV, or 36% of its mean size."}, "H2": "none"}, "decomposition_in_the_gas": {"method": "Single points in Gaussian bases in our DFT code, on PBE0-D3(BJ) structures, for the single steps that a search with the learned potential OrbMol-v2 found likeliest. Saddles have transition-state theory's rates, and bonds that break without one a ceiling, from rejoining at every collision. The rates are for 10 Pa of the vapour in 100 Pa of N2, and are forward ones alone, so less is lost where the products rejoin. Surfaces, chains and routes of several steps aren't counted, and can be far faster. Against 5 measured rates of silanes' and aluminium alkyls' eliminations at high pressure, the rates were off by a mean factor of 18.1 in ωB97M-V, 19.8 in PBE0-D3(BJ) and 86.0 in r²SCAN-D4. As free-energy barriers, in ωB97M-V, 8 differences between them of over 0.2 eV (0.68 on average) were 29% off, and 100% had the right sign. So ωB97M-V missed our pass mark (tenfold, with differences under 50% off and 85% right in sign). No transition metal's rate was checked, nor the slowing at low pressure. These rates aren't in the simulation.", "ZrCpCl3": {"fastest_at_400_°C": "ZrCpCl3 → ZrCl3 + Cp", "log10 of a ceiling on the calculated channels' forward rate per second at 200, 300 and 400 °C": {"ωB97M-V": [-26.3, -18.4, -12.9], "PBE0-D3(BJ)": [-25.7, -17.9, -12.4], "r²SCAN-D4": [-24.3, -16.7, -11.4], "ωB97M(2)": [-27.6, -19.5, -13.8], "CCSD(T)": [-27.1, -19.1, -13.4]}}, "SiHCl3": {"fastest_at_400_°C": "SiHCl3 → SiCl2 + HCl", "log10 of the calculated channels' forward rate per second at 200, 300 and 400 °C": {"ωB97M-V": [-18.0, -12.5, -8.6], "PBE0-D3(BJ)": [-16.2, -11.0, -7.4], "r²SCAN-D4": [-15.6, -10.5, -7.0], "ωB97M(2)": [-18.8, -13.1, -9.2], "CCSD(T)": [-18.4, -12.8, -8.9]}}, "H2": {"fastest_at_400_°C": "H2 → 2 H", "log10 of a ceiling on the calculated channels' forward rate per second at 200, 300 and 400 °C": {"ωB97M-V": [-39.8, -31.6, -25.8], "PBE0-D3(BJ)": [-38.0, -30.1, -24.5], "r²SCAN-D4": [-39.4, -31.3, -25.6], "ωB97M(2)": [-39.8, -31.6, -25.8], "CCSD(T)": [-40.2, -31.9, -26.1]}}}}, "simulated_growth": {"about": "Simulated every 25 °C. Growth is the metal's atoms a nm² in the last cycle, and counts from 0.15. It's unlimited, as in chemical vapour deposition, if it's over 30 or if a dose of the precursor by itself still deposits over a quarter as much after 200 to 1,900 s of it, on the shared steps, which lack any traps or routes that this cycle's add. That deposit may then still be changing, by tenfold or more. What one reactant deposits otherwise is named at about that share, and etching is a net loss of the metal. Such rates assume an endless supply of gas. Self-limited growth needn't be saturated, since the cycle may clear the residues that stop a reactant by itself. A window is where growth is self-limited, the metal's share of the deposit is within 9 at.% of the film's, the precursor doesn't go on depositing with its residues, and no foreign solid is named. One is named only if it's favoured at the end of every dose (in unlimited growth, of the precursor's), among the elements and the incomplete set of compounds, nearly all binary, that were calculated. The face also has to hold over one atom a nm² of each of its foreign elements, even if only in whole ligands, so a solid may be favoured within a window too. Of several, the one that gains most for each of its atoms is named, though another may be more stable. Where the cycles swing, and no solid passes that test in all of them, one that passes it in over half of them is named. All four functionals put every checked deposition from a halide, a carbonyl or RuO4 too far uphill, by about half of its enthalpy's mean size, so a lack of growth, or etching, may be false even where they agree.", "doubt": "The precursor's carbon has no sink in the model's main runs, so any that stays shuts the face, and limits the growth by assumption. A lack of deposition by the precursor alone, or a window's upper end, is therefore no sign that it's stable. In the other limit, if its carbon can also become graphite with no barrier, which may be too easy, the precursor alone first goes on depositing at 450 °C in rev-vdW-DF2. Only bare C atoms and chains become graphite, so any other fragments can jam the face, and delay that by over 100 K. In rev-vdW-DF2 at 300 to 400 °C a dose converts or removes nearly all of the main solid in the one layer within reach, so with a deeper reach it might go on. Near or below the simulated amounts of Cl*, DFT's layers rebuild the face or react, so their saturation is unsure, and a real face may go on reacting.", "rev-vdW-DF2": {"outcomes": {"50 to 200 °C": "no growth of ZrSi2, with solid ZrCl3 favoured", "225 to 275 °C": "etching, with solid ZrCl3 favoured", "300 to 325 °C": "etching; a dose converts or removes nearly all of the main solid within reach, so the amounts may depend on that assumed depth", "350 to 650 °C": "etching, with solid C favoured; a dose converts or removes nearly all of the main solid within reach, so the amounts may depend on that assumed depth"}, "°C": [100, 150, 200, 250, 300, 350, 400], "Zr in a cycle": [0, 0, -0.062, -0.67, -3.1, -5.0, -5.0], "Si in a cycle": [0, -0.011, -0.12, -1.3, -6.2, -10, -10], "Zr from the precursor alone, with no sink for its carbon": [0, 0, 0, 0, 0, 0, 0], "Zr from the precursor alone, if its residues can form solids, and its carbon graphite, with no barrier": [0, 0, 0, 0, 0.011, 0.0082, 0.016], "still_changing_in_the_last_cycle": "150 to 175 °C", "C left in broken ligands by its first dose": [0, 0, 0, 0.0075, 0.15, 1.7, 12], "at_200_°C_where_the_cycles_give_no_growth": {"left_on_each_nm2": {"Cl*": 8.4, "SiCl3*": 2.1, "SiCl2*": 1.2, "H*": 0.6}}}, "r²SCAN+rVV10": {"outcomes": {"50 to 325 °C": "no growth of ZrSi2, with solid ZrCl3 favoured", "350 °C": "etching, with solid ZrCl3 favoured", "375 °C": "etching", "400 to 450 °C": "etching, with solid ZrC favoured", "475 to 575 °C": "etching, with solid SiC favoured", "600 to 650 °C": "etching, with solid C favoured; a dose converts or removes nearly all of the main solid within reach, so the amounts may depend on that assumed depth"}, "°C": [100, 150, 200, 250, 300, 350, 400], "Zr in a cycle": [0, 0, 0, 0, -0.035, -0.23, -0.73], "Si in a cycle": [0.0076, 0, 0, -0.011, -0.07, -0.45, -1.4], "Zr from the precursor alone, with no sink for its carbon": [0, 0, 0, 0, 0, 0, 0], "Zr from the precursor alone, if its residues can form solids, and its carbon graphite, with no barrier": [0, 0, 0, 0, 0, 0.01, 0.0061], "still_changing_in_the_last_cycle": "150 °C", "where_the_film_loses_almost_only_Si,_which_can't_last": "250 to 275 °C", "C left in broken ligands by its first dose": [0, 0, 0, 0, 0.022, 0.24, 3.7], "at_325_°C_where_the_cycles_give_no_growth": {"left_on_each_nm2": {"Cl*": 4.2, "SiCl*": 2.2, "SiCl2*": 0.84, "Si*": 0.72}}}, "optB88-vdW": {"outcomes": {"50 to 200 °C": "no growth of ZrSi2, with solid ZrCl3 favoured", "225 to 275 °C": "etching, with solid ZrCl3 favoured", "300 to 325 °C": "etching; a dose converts or removes nearly all of the main solid within reach, so the amounts may depend on that assumed depth", "350 to 625 °C": "etching, with solid C favoured; a dose converts or removes nearly all of the main solid within reach, so the amounts may depend on that assumed depth", "650 °C": "etching, with solid SiC favoured"}, "°C": [100, 150, 200, 250, 300, 350, 400], "Zr in a cycle": [0, 0, -0.083, -0.86, -3.8, -5.0, -5.0], "Si in a cycle": [0, -0.0093, -0.17, -1.7, -7.7, -10, -10], "Zr from the precursor alone, with no sink for its carbon": [0, 0, 0, 0, 0, 0, 0], "Zr from the precursor alone, if its residues can form solids, and its carbon graphite, with no barrier": [0, 0, 0, 0, 0.011, 0.0085, 0.057], "still_changing_in_the_last_cycle": "150 °C", "C left in broken ligands by its first dose": [0, 0, 0, 0.0082, 0.12, 1.2, 11], "at_200_°C_where_the_cycles_give_no_growth": {"left_on_each_nm2": {"Cl*": 8.4, "SiCl3*": 2.4, "H*": 0.85, "SiCl2*": 0.8}}}, "RPBE": {"outcomes": {"50 to 650 °C": "no growth of ZrSi2"}, "°C": [100, 150, 200, 250, 300, 350, 400], "Zr in a cycle": [0, 0, 0, 0, 0, 0, 0], "Si in a cycle": [0, 0, 0, 0, 0, 0, 0], "Zr from the precursor alone, with no sink for its carbon": [0, 0, 0, 0, 0, 0, 0], "Zr from the precursor alone, if its residues can form solids, and its carbon graphite, with no barrier": [0, 0, 0, 0, 0, 0, 0], "C left in broken ligands by its first dose": [0, 0, 0, 0, 0, 0, 0], "at_400_°C_where_the_cycles_give_no_growth": {"left_on_each_nm2": {"Si*": 6.6, "C*": 0.35, "Zr(Cp)*": 0.058}, "most_limiting_step": "The face is still slowly filling with C, of which the doses remove less than they bring."}}, "rev-vdW-DF2, if every adsorbate crowds every other": {"50 °C": "no growth of ZrSi2", "75 °C": "no growth of ZrSi2, with solid SiC favoured", "100 to 350 °C": "no growth of ZrSi2", "375 to 550 °C": "no growth of ZrSi2, with solid C favoured", "575 °C": "self-limited growth, with solid C favoured", "600 to 625 °C": "self-limited growth, off the film's composition; a dose converts or removes nearly all of the main solid within reach, so the amounts may depend on that assumed depth", "650 °C": "self-limited growth, off the film's composition"}, "rev-vdW-DF2, if a metal atom can join or leave the film with one halogen, as at a kink": {"50 to 200 °C": "no growth of ZrSi2, with solid ZrCl3 favoured", "225 to 250 °C": "etching, with solid ZrCl3 favoured", "275 °C": "etching", "300 °C": "etching; a dose converts or removes nearly all of the main solid within reach, so the amounts may depend on that assumed depth", "325 to 375 °C": "etching", "400 °C": "no growth of ZrSi2, with solid SiC favoured", "425 to 450 °C": "etching, with solid SiC favoured", "475 to 600 °C": "etching, with solid C favoured", "625 to 650 °C": "etching, with solid SiC favoured"}}, "one_simulated_cycle": {"about": "Cycle 20 of rev-vdW-DF2's simulation at 400 °C, on each nm². Only the largest amounts are given.", "doses": [{"dose": "ZrCpCl3", "gases_given_off_less_taken_up": {"H2(g)": 1.9, "ZrCpCl3(g)": -1.1, "ZrCl4(g)": 0.89}, "left_after_its_purge": {"Si*": 5.6, "CCC*": 3.7, "CHCC*": 0.55, "Zr(cyclo[CCHCHCHCH])*": 0.22, "C*": 0.15}, "change_in_solids": {"ZrSi2(s)": -5.0, "ZrSi(s)": 4.8}}, {"dose": "SiHCl3", "gases_given_off_less_taken_up": {"SiHCl3(g)": -330, "SiCl2(g)": 210, "H2(g)": 160, "SiCl4(g)": 140, "HCl(g)": 22, "ZrCl4(g)": 4.9, "ZrCpCl3(g)": 0.27}, "left_after_its_purge": {"CCC*": 4.0, "Cl*": 1.4, "SiCl*": 0.51, "CHCC*": 0.36}, "change_in_solids": {"ZrSi(s)": -4.8, "ZrSi2(s)": -0.05}}, {"dose": "H2", "gases_given_off_less_taken_up": {"H2(g)": -4.6, "C2H4(g)": 2.0, "HCl(g)": 1.6, "SiHCl3(g)": 0.0067}, "left_after_its_purge": {"CCC*": 2.5, "C*": 0.73, "Si*": 0.53, "Cl*": 0.4, "CHCC*": 0.2, "C2*": 0.11}, "change_in_solids": {}}]}, "simulated_window_up_to_400_°C": {"rev-vdW-DF2": "none", "r²SCAN+rVV10": "none", "optB88-vdW": "none", "RPBE": "none", "agreement": "No functional has one.", "rev-vdW-DF2, if every adsorbate crowds every other": "none", "rev-vdW-DF2, if a metal atom can join or leave the film with one halogen, as at a kink": "none"}}